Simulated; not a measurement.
{"formula": "CsSbSe2", "space_group": "P2_1/c", "property": "relaxed structure and ground state", "method": {"name": "optB88-vdW", "program": "VASP 6.6.1", "in_general": "The crystal is relaxed with density functional theory in VASP, a plane-wave PAW code, using optB88-vdW, a nonlocal van der Waals functional, with spin. DFT starts from a learned potential's guess (PET-MAD or PET-OMat) where that lies near the starting structure, and from the starting structure too where the guess goes far. A few collinear magnetic orders are tried wherever a moment survives, and the relaxation keeps the starting symmetry unless such an order lowers it. All this is at 0 K, for perfectly ordered crystals, without zero-point energy, spin–orbit coupling or a Hubbard U. VASP gives the energies, forces and stresses, and our own optimiser moves the atoms and the cell, with the stress corrected for the finite cutoff."}, "structure": {"cell": {"a": 7.671, "b": 10.171, "c": 7.545, "beta": 102.48}, "sites": [["Cs", "4e", 0.1623, 0.5606, 0.287], ["Sb", "4e", 0.4092, 0.1676, 0.3639], ["Se", "4e", 0.1714, 0.2485, 0.5412], ["Se", "4e", 0.3221, 0.5768, 0.7959]], "relaxed_in": "optB88-vdW", "starting_structure": "a measured one from the Crystallography Open Database", "before_relaxation": {"space_group": "P2_1/c", "cell": {"a": 15.47, "b": 10.161, "c": 7.422, "beta": 102.07}, "sites": [["Cs", "4e", 0.1638, 0.061, 0.2057], ["Cs", "4e", 0.3268, 0.5705, 0.2808], ["Sb", "4e", 0.0443, 0.6689, 0.1373], ["Sb", "4e", 0.4498, 0.1643, 0.3532], ["Se", "4e", 0.0854, 0.0627, 0.7108], ["Se", "4e", 0.1523, 0.7426, 0.9416], ["Se", "4e", 0.3315, 0.2482, 0.0303], ["Se", "4e", 0.4061, 0.5771, 0.8084]]}}, "values": {"volume_Å3_per_atom": 35.92, "density_g_per_cm3": 4.77, "formation_energy_eV_per_atom": -0.767, "band_gap_eV": 1.14, "least_direct_gap_eV": 1.36, "magnetic_order": "none"}, "measured": ["Measured at an unlisted temperature: a = 15.470 Å, b = 10.161 Å, c = 7.422 Å and β = 77.93° (Doklady Akademii Nauk SSSR 252, 872, 1980; COD 1540205). The relaxed volume is 0.8% larger. The relaxed crystal is more symmetric than the measured one: its cell's shape differs by strains of up to 1.4%, and its atoms are displaced by up to 0.21 Å. The measured crystal has twice as many atoms in its primitive cell."], "notes_on_the_results": {"notes": ["Relaxed CsSbSe₂: space group P2_1/c, 16 atoms in the primitive cell, 35.92 Å³ per atom, 4.77 g/cm³", "The crystal began in space group P2_1/c with 32 atoms in the primitive cell, and ended within 0.03 Å of this higher symmetry.", "Neighbours: Cs has 9 Se at 3.66 to 4.37 Å and 1 Sb at 3.86 Å. Sb has 4 Se at 2.60 to 3.07 Å [SbSe₄, with angles of 87 to 178°; 1 more Se at 3.68 Å]. Se1 has 2 Sb at 2.62 and 2.84 Å (98° apart) and 4 Cs at 3.66 to 3.70 Å. Se2 has 2 Sb at 2.60 and 3.07 Å (91° apart) and 5 Cs at 3.77 to 4.37 Å.", "DFT ends in this structure both from the starting structure and from a learned potential's guess.", "Formation energy: −0.767 eV per atom, from bcc Cs (space group Im-3m), rhombohedral Sb (space group R-3m) and trigonal Se (space group P3_121).", "Magnetism: no moments survive from a start with parallel spins.", "Band gap (optB88-vdW): 1.14 eV, indirect, from a point near k = (0.01, 0, 0.38) to the zone-boundary point k = (0.5, 0, 0). The least direct gap is 1.36 eV, at the zone-boundary point k = (0.5, 0, 0). Here k is in the reciprocal axes of the conventional cell."]}, "run_times": {"this_calculation": ["The learned potential PET-MAD, first guess at the structure, which DFT may not use (32 atoms): 12 s on 4 vCPUs (AMD EPYC).", "VASP, optB88-vdW single point, 3 runs (spin-polarised, light settings): from 72 s (16 atoms, 8 k-points) to 6.5 min (32 atoms, 4 k-points) on 32 vCPUs (Intel Xeon), summing to 12 min.", "The learned potential PET-OMat, finite-difference Hessian to precondition DFT's relaxation, 6 runs: from 11 s to 20 s (both of those: 32 atoms) on 4 vCPUs (AMD EPYC), summing to 90 s.", "VASP, optB88-vdW relaxation, 6 runs: from 2.3 min (16 atoms, 8 k-points, 3 steps) to 31 min (32 atoms, 4 k-points, 7 steps) on 32 vCPUs, summing to 99 min.", "VASP, optB88-vdW single point with band energies (16 atoms, 16 k-points, bands at 99 k-points): 6.8 min on 32 vCPUs (AMD EPYC).", "Together these used 63 vCPU-hours."]}}